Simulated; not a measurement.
{"material": "amorphous SiO₂/largely crystalline HfO₂ with an oxide layer of 50% Ge and 50% La", "family": "dipole layers between amorphous silica and largely crystalline hafnia", "design": {"dopant": "Ge", "codopant": "La", "share": 50}, "added_cations_1e14_per_cm2": {"Ge": 3.63, "La": 3.63}, "method": "Learned potentials made this structure. NEP89 quenched the two films, and PET-MAD relaxed them, and then, with every mass set to 25 u, melted the middle of the stack at 5000 K, held it at 3200 K for 4.5 ps, cooled it to 1400 K in 9 ps and then to 100 K, and relaxed it. r²SCAN at 500 eV (PAW, Γ point, dipole correction) then relaxed it for up to 12 steps, towards 0.12 eV/Å. Atoms tagged 0 stayed where the potentials put them, and those tagged 2 moved as one body. The undoped stacks' and crystalline oxides' values were calculated beforehand in the DFT code, with the same PAW files. A threshold shift is the vacuum step of a blank, which is the same stack with a layer of HfO₂, less this stack's.", "check_against_measurements": "This method missed its check: for six elements, differences between mean shifts were 0.32 V off, where 0.25 was allowed and predicting no change gives 0.44. That supports a large change's direction, and not its size. The other quantities are unchecked. No measured shift was compared for Ge.", "limits": "There is no silicon channel, gate metal or fixed charge, and the layer was put at the interface by hand. The potentials have no explicit long-range electrostatics. PET-MAD's energies favour large dipoles more than r²SCAN's do, so it probably exaggerates differences between layers. The slab's free faces can set its gap. The melt's height is fixed by an assumed volume for each oxide, which the added thickness mostly repeats.", "note": "This is one small glass. Its step scatters from glass to glass by 0.6 to 1.2 V, depending on the layer, so only the mean of many is a prediction. A state's shares are as the DFT code divides it among the atoms, and another division would give other shares.", "zero_of_the_shifts": "The blank only adds HfO₂ to HfO₂, which should shift nothing, yet its vacuum step lies 0.26 ± 0.05 V from that of the stack with no layer, for an unknown cause. So the zero of these shifts is unsure by about that much, and those from the blank were mostly more negative than the measured ones.", "threshold_shift_of_all_cells_V": {"mean": -0.325, "standard_error": 0.071, "cells": 128, "mean_from_the_stack_with_no_layer": -0.06}, "r2SCAN": {"vacuum_step_hafnia_less_silica_eV": -0.985, "slab_gap_eV": 4.278, "highest_filled_state_shares": {"Si": 0.0, "O": 0.94, "Hf": 0.06, "Ge": 0.0, "La": 0.0}, "lowest_empty_state_shares": {"Si": 0.03, "O": 0.59, "Hf": 0.14, "Ge": 0.19, "La": 0.06}, "threshold_shift_V": -0.494, "largest_force_left_eV_per_angstrom": 0.106, "dopants": {"Ge": {"effective_coordination_number": 3.94, "oxygen_bond_angstrom": 1.751, "share_of_its_oxygens_on_Si": 0.21, "share_of_its_oxygens_on_Hf": 0.5}, "La": {"effective_coordination_number": 5.72, "oxygen_bond_angstrom": 2.445, "share_of_its_oxygens_on_Si": 0.36, "share_of_its_oxygens_on_Hf": 0.59}}, "Si_O_Si_bridges": 43, "oxygens_on_one_Si": 10, "O_O_bonds": 0}, "structure_from_the_learned_potentials": {"cell_angstrom": [10.5, 10.5, 29.0], "elements": "Si O Si O O O O O O Si O O Si O O O Si O O O Si O O O Si O O O O O Si O Si Si Si Si Si Si O O O O O Si Si O O O Si O O Si O Si Si O O Si O Si O O O O Si O O O O O Si O O Hf O O O O O O O O Hf Hf O Hf O O Hf O O O O O O O O O Hf Hf Hf Hf Hf Hf Hf O Hf O O O O O Hf Hf Hf Hf O O O Hf O O O Hf O O O Hf O O O O O Hf Hf O O O O Hf O Hf O O O Ge O O O O O O O O Ge Ge Ge O O O La O La La O La", "tags": "0010100110000100011111110000010100001110001101101101011001100100011011102112212211121121212121122212121112211112112122112222112222121221121212211111111111111111111111", "positions_angstrom": [[4.132, 8.754, 5.728], [2.688, 8.373, 5.026], [1.379, 1.058, 12.018], [7.721, 10.191, 6.089], [5.436, 2.778, 18.67], [3.812, 10.216, 6.336], [1.936, 1.716, 5.846], [4.95, 1.467, 9.851], [5.676, 6.638, 10.52], [5.612, 3.394, 6.44], [0.353, 2.418, 7.936], [10.269, 0.332, 6.442], [8.254, 7.881, 8.263], [9.28, 2.982, 10.075], [8.756, 3.938, 7.698], [3.432, 5.638, 8.146], [9.342, 2.672, 8.53], [3.568, 3.38, 9.733], [3.63, 7.957, 9.426], [6.055, 3.742, 10.735], [4.491, 7.753, 10.781], [4.266, 2.95, 14.415], [7.984, 2.821, 12.293], [1.61, 6.414, 10.005], [0.407, 1.832, 6.398], [3.043, 1.366, 8.116], [9.001, 9.326, 8.246], [4.945, 4.82, 6.016], [0.233, 7.231, 5.347], [1.61, 10.067, 12.562], [9.237, 6.753, 5.786], [6.707, 9.909, 13.785], [8.638, 3.799, 6.072], [2.546, 6.866, 8.771], [3.883, 5.871, 6.591], [1.753, 7.31, 5.873], [2.05, 6.379, 11.589], [6.936, 4.036, 12.043], [1.192, 4.588, 14.41], [9.83, 2.774, 5.571], [2.514, 5.866, 5.696], [5.71, 3.415, 8.044], [10.375, 3.912, 12.262], [1.366, 3.877, 13.003], [7.04, 8.724, 5.87], [7.828, 5.365, 11.568], [2.198, 1.15, 10.616], [8.46, 1.379, 8.052], [5.188, 3.089, 9.556], [10.262, 1.316, 11.842], [4.424, 7.41, 6.616], [9.036, 6.491, 16.923], [5.634, 8.903, 5.066], [7.213, 6.766, 10.968], [9.469, 2.713, 11.645], [9.16, 6.843, 7.409], [8.917, 5.226, 5.358], [3.318, 1.747, 9.638], [8.097, 7.317, 9.753], [3.354, 1.25, 6.547], [6.888, 8.104, 7.392], [0.918, 7.188, 12.449], [7.098, 3.296, 5.774], [4.581, 2.198, 6.036], [8.854, 0.055, 7.202], [2.239, 4.849, 12.042], [4.017, 8.276, 16.434], [1.863, 7.658, 7.493], [7.399, 7.717, 12.285], [5.284, 8.987, 11.493], [6.18, 8.687, 12.862], [8.114, 7.74, 5.123], [9.113, 1.426, 23.92], [6.572, 1.27, 17.733], [10.277, 4.991, 19.679], [6.304, 1.424, 23.97], [9.114, 4.929, 23.917], [7.946, 8.463, 20.33], [1.374, 3.175, 22.158], [3.869, 8.425, 23.921], [5.048, 5.046, 19.67], [8.096, 10.288, 18.314], [5.135, 9.489, 15.234], [10.408, 10.173, 23.546], [7.859, 1.416, 16.045], [3.752, 3.278, 19.787], [3.864, 1.431, 23.916], [5.06, 0.97, 16.355], [7.741, 1.426, 22.447], [6.62, 9.221, 16.609], [3.905, 6.674, 21.961], [3.116, 6.325, 17.886], [9.12, 8.427, 23.92], [5.629, 10.45, 18.966], [5.26, 7.924, 13.951], [3.861, 4.929, 23.921], [6.303, 4.924, 23.971], [3.899, 3.182, 21.961], [9.293, 3.205, 19.827], [5.158, 6.675, 23.547], [6.605, 4.546, 18.491], [2.493, 4.926, 22.445], [1.242, 1.392, 17.737], [9.533, 6.848, 19.902], [3.743, 6.6, 19.892], [6.624, 3.176, 22.157], [10.411, 6.675, 23.542], [10.436, 2.962, 17.049], [5.067, 8.12, 19.55], [8.136, 1.44, 20.432], [0.032, 1.476, 19.459], [9.15, 3.174, 21.963], [8.626, 3.272, 16.217], [3.83, 10.042, 19.797], [7.741, 4.926, 22.446], [6.746, 8.61, 18.57], [9.153, 10.174, 21.962], [1.054, 4.926, 23.968], [7.939, 2.86, 18.281], [9.339, 10.306, 19.854], [1.054, 1.424, 23.974], [6.31, 8.427, 23.972], [6.627, 10.174, 22.154], [5.153, 3.176, 23.544], [0.148, 6.425, 17.116], [2.614, 10.398, 18.233], [6.629, 6.677, 22.16], [5.161, 10.174, 23.545], [1.377, 10.176, 22.158], [3.904, 10.172, 21.964], [0.011, 8.538, 19.582], [9.154, 6.677, 21.96], [2.423, 3.089, 18.352], [2.496, 8.427, 22.447], [2.49, 1.426, 22.447], [3.127, 1.4, 20.371], [2.63, 4.942, 20.387], [1.38, 6.677, 22.152], [7.769, 4.797, 20.168], [10.404, 3.174, 23.547], [2.681, 8.374, 20.303], [7.746, 8.426, 22.448], [1.06, 8.424, 23.97], [6.409, 3.779, 16.273], [6.026, 6.489, 17.602], [5.39, 4.163, 14.922], [9.674, 8.89, 13.575], [1.866, 2.32, 12.943], [0.18, 10.361, 16.953], [8.872, 4.355, 14.64], [8.653, 7.235, 15.559], [3.441, 7.138, 11.841], [2.212, 1.99, 16.005], [8.377, 5.066, 17.284], [4.499, 6.652, 16.781], [3.715, 1.544, 15.305], [0.889, 8.751, 13.463], [1.478, 8.311, 15.003], [8.46, 7.358, 18.196], [4.261, 5.408, 15.548], [1.556, 8.483, 17.273], [6.168, 4.527, 13.38], [9.368, 6.202, 13.597], [1.674, 4.546, 16.658], [3.685, 0.085, 14.386], [8.727, 9.794, 15.531]]}, "structure_after_r2SCAN": {"cell_angstrom": [10.5, 10.5, 29.0], "elements": "Si O Si O O O O O O Si O O Si O O O Si O O O Si O O O Si O O O O O Si O Si Si Si Si Si Si O O O O O Si Si O O O Si O O Si O Si Si O O Si O Si O O O O Si O O O O O Si O O Hf O O O O O O O O Hf Hf O Hf O O Hf O O O O O O O O O Hf Hf Hf Hf Hf Hf Hf O Hf O O O O O Hf Hf Hf Hf O O O Hf O O O Hf O O O Hf O O O O O Hf Hf O O O O Hf O Hf O O O Ge O O O O O O O O Ge Ge Ge O O O La O La La O La", "tags": "0010100110000100011111110000010100001110001101101101011001100100011011102112212211121121212121122212121112211112112122112222112222121221121212211111111111111111111111", "positions_angstrom": [[4.132, 8.754, 5.728], [2.688, 8.373, 5.026], [1.337, 1.041, 11.997], [7.721, 10.191, 6.089], [5.313, 2.747, 18.646], [3.812, 10.216, 6.336], [1.936, 1.716, 5.846], [4.933, 1.474, 9.85], [5.663, 6.639, 10.497], [5.612, 3.394, 6.44], [0.353, 2.418, 7.936], [10.269, 0.332, 6.442], [8.254, 7.881, 8.263], [9.257, 3.002, 10.064], [8.756, 3.938, 7.698], [3.432, 5.638, 8.146], [9.342, 2.672, 8.53], [3.553, 3.384, 9.715], [3.619, 7.958, 9.418], [6.04, 3.757, 10.713], [4.467, 7.737, 10.776], [4.205, 2.897, 14.358], [7.938, 2.802, 12.267], [1.598, 6.394, 9.984], [0.407, 1.832, 6.398], [3.043, 1.366, 8.116], [9.001, 9.326, 8.246], [4.945, 4.82, 6.016], [0.233, 7.231, 5.347], [1.553, 10.042, 12.518], [9.237, 6.753, 5.786], [6.626, 9.908, 13.776], [8.638, 3.799, 6.072], [2.546, 6.866, 8.771], [3.883, 5.871, 6.591], [1.753, 7.31, 5.873], [2.02, 6.349, 11.573], [6.9, 4.032, 12.039], [1.131, 4.583, 14.384], [9.83, 2.774, 5.571], [2.514, 5.866, 5.696], [5.71, 3.415, 8.044], [10.326, 3.898, 12.256], [1.316, 3.86, 12.987], [7.04, 8.724, 5.87], [7.794, 5.365, 11.578], [2.179, 1.153, 10.607], [8.46, 1.379, 8.052], [5.172, 3.092, 9.55], [10.223, 1.305, 11.796], [4.424, 7.41, 6.616], [8.905, 6.466, 16.906], [5.634, 8.903, 5.066], [7.194, 6.768, 10.962], [9.427, 2.704, 11.631], [9.16, 6.843, 7.409], [8.917, 5.226, 5.358], [3.304, 1.752, 9.64], [8.09, 7.31, 9.75], [3.354, 1.25, 6.547], [6.888, 8.104, 7.392], [0.881, 7.162, 12.416], [7.098, 3.296, 5.774], [4.581, 2.198, 6.036], [8.854, 0.055, 7.202], [2.197, 4.814, 12.018], [3.919, 8.234, 16.388], [1.863, 7.658, 7.493], [7.362, 7.73, 12.269], [5.236, 8.983, 11.485], [6.132, 8.679, 12.85], [8.114, 7.74, 5.123], [8.974, 1.381, 23.894], [6.463, 1.233, 17.732], [10.14, 4.945, 19.672], [6.165, 1.378, 23.945], [8.975, 4.883, 23.892], [7.794, 8.422, 20.309], [1.235, 3.13, 22.133], [3.73, 8.379, 23.896], [4.912, 5.016, 19.636], [7.985, 10.234, 18.29], [5.033, 9.463, 15.21], [10.269, 10.128, 23.521], [7.755, 1.388, 16.038], [3.626, 3.231, 19.764], [3.725, 1.386, 23.89], [4.954, 0.943, 16.338], [7.602, 1.38, 22.422], [6.494, 9.212, 16.597], [3.766, 6.629, 21.936], [2.994, 6.285, 17.842], [8.98, 8.381, 23.895], [5.502, 10.408, 18.95], [5.217, 7.893, 13.924], [3.722, 4.883, 23.896], [6.164, 4.879, 23.946], [3.76, 3.136, 21.936], [9.163, 3.16, 19.806], [5.019, 6.63, 23.521], [6.473, 4.514, 18.467], [2.353, 4.881, 22.42], [1.128, 1.353, 17.703], [9.383, 6.798, 19.882], [3.601, 6.557, 19.866], [6.485, 3.13, 22.132], [10.272, 6.63, 23.517], [10.32, 2.92, 17.02], [4.918, 8.077, 19.506], [7.993, 1.394, 20.397], [-0.109, 1.428, 19.417], [9.011, 3.129, 21.938], [8.508, 3.248, 16.198], [3.7, 9.996, 19.773], [7.602, 4.88, 22.421], [6.608, 8.572, 18.547], [9.014, 10.128, 21.937], [0.915, 4.88, 23.943], [7.814, 2.833, 18.26], [9.209, 10.262, 19.836], [0.914, 1.379, 23.949], [6.171, 8.381, 23.947], [6.488, 10.129, 22.129], [5.014, 3.13, 23.519], [0.018, 6.406, 17.089], [2.496, 10.361, 18.202], [6.49, 6.631, 22.135], [5.022, 10.128, 23.52], [1.238, 10.13, 22.133], [3.764, 10.127, 21.938], [-0.139, 8.487, 19.563], [9.014, 6.631, 21.935], [2.306, 3.045, 18.33], [2.357, 8.381, 22.421], [2.351, 1.38, 22.422], [2.99, 1.355, 20.345], [2.502, 4.895, 20.359], [1.241, 6.632, 22.127], [7.639, 4.768, 20.145], [10.265, 3.129, 23.522], [2.543, 8.334, 20.268], [7.606, 8.38, 22.422], [0.921, 8.378, 23.944], [6.293, 3.749, 16.251], [5.906, 6.448, 17.564], [5.292, 4.133, 14.888], [9.635, 8.87, 13.565], [1.804, 2.297, 12.94], [0.089, 10.321, 16.89], [8.799, 4.316, 14.621], [8.526, 7.204, 15.539], [3.421, 7.093, 11.819], [2.119, 1.979, 15.981], [8.256, 5.034, 17.256], [4.382, 6.607, 16.74], [3.623, 1.522, 15.28], [0.846, 8.722, 13.43], [1.446, 8.25, 14.955], [8.323, 7.324, 18.172], [4.151, 5.367, 15.504], [1.459, 8.445, 17.238], [6.101, 4.504, 13.358], [9.338, 6.183, 13.608], [1.547, 4.515, 16.65], [3.578, 0.058, 14.368], [8.612, 9.772, 15.516]]}, "run_times": ["melt and quench of 2 cells with the learned potential PET-MAD, 64 runs (166 atoms): 2,904 to 7,029 s each on 4 vCPUs (AMD EPYC, Intel Xeon).", "r²SCAN relaxation, 128 runs (166 atoms): 100 to 1,535 s each on 16 vCPUs (AMD EPYC, Intel Xeon).", "HSE06 single point, 4 runs (166 atoms): 404 to 807 s each on 16 vCPUs (AMD EPYC, Intel Xeon)."]}